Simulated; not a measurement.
{"formula": "Cu2GeS3", "space_group": "Imm2", "property": "point defect", "of": {"defect": "Al on Ge's site"}, "method": {"name": "HSE06 supercell at one k-point, with the atoms held where r²SCAN left them after a search in PBEsol, and corrected for its size", "program": "VASP 6.6.1, with our DFT code for the band gap and the permittivities, and pydefect 0.10.1 for the correction", "known_error": "Only two deep acceptors' levels were checked, which were 0.06 and 0.13 eV deeper than measured; those tests had no host whose gap r²SCAN closes."}, "notes": ["Charges from +1 to −1 were calculated, in a supercell of 54 atoms whose images lie 11.1 Å apart. There, at one mean-value k-point, away from Γ, VASP relaxed eight defect structures with PBEsol, and then, with r²SCAN, the best at each charge that the defect held. A relaxation stops, often at its first step in the second functional, once it is predicted to gain under 4 meV more in the first or 8 meV in the second, and that gain is counted. One that runs out of steps may have up to 50 meV left. The size correction (after Kumagai and Oba) uses a static permittivity of 9.1 to 12.6 by axis, from our DFT code's perturbation theory with r²SCAN. That functional gives this crystal next to no gap, so the permittivity is a rough one, from a coarse k-mesh that avoids the points of high symmetry, and with the response to a field in HSE06.", "A shallow level's depth isn't the hybrid's own, since the model takes its mass and permittivity from the study in r²SCAN.", "The remaining notes are on the crystal's structure and ground state.", "r²SCAN puts Cu's and Ag's filled d levels too high, so such a compound's gap is typically 0.6 to 1.1 eV too narrow, and can close."], "caution": "Some of these results are doubtful; see the notes after them.", "values": {"host_band_gap_eV": 0.65, "stable_charges": [0, -1], "transition_levels": [{"charges": "0/-1", "above_valence_band_eV": 0.04, "below_conduction_band_eV": 0.61, "kind": "shallow acceptor"}]}, "structure": {"cell": {"a": 3.748, "b": 11.105, "c": 5.277}, "sites": [["Cu", "4d", 0, 0.3334, 0], ["Ge", "2a", 0, 0, 0.0304], ["S", "2b", 0, 0.5, 0.2591], ["S", "4d", 0, 0.1678, 0.2562]], "relaxed_in": "r²SCAN", "starting_structure": "a calculated one from the Materials Project"}, "ground_state": {"method": "r²SCAN", "program": "our DFT code", "energy_above_hull_meV_per_atom": 11, "magnetic_order": "none"}, "notes_on_the_results": {"notes": ["VASP then ran HSE06 on two of the defect's structures and on the perfect cell, with the atoms held. Those are the states that were stable in r²SCAN or might become so, and the hybrid hasn't tested any other charge. The valence-band top is the perfect cell's highest level, moved by r²SCAN's step from its k-point to the true top, and the gap of 0.6 eV is HSE06's by our DFT code.", "As the Fermi level rises through the gap, the defect's charge goes from 0 to −1. (0/−1) is shallow: no deeper state of its hole was found, and a hydrogen-like model with a calculated band mass of 0.29 free-electron masses binds it by roughly 0.037 eV. No positive state was found to be stable in the gap.", "Counting from the valence-band top, the study from r²SCAN's energies, in the same gap, has (0/−1) shallow, about 0.037 eV from the valence-band top by a hydrogen-like model.", "At a charge of −1, it has 4 S at 2.20 to 2.36 Å, where Ge had 4 S at 2.21 to 2.36 Å.", "In HSE06 some of the charge is in a band at a charge of 0, so that state is left out.", "These further numbers aren't settled. A state at a charge of 0 isn't counted, since some of the charge is in a band. If it is counted, then by HSE06's own states, at 0 and −1, (0/−1) lies 0.09 eV above the valence-band top. The energy of so spread a hole depends on the cell. At its one k-point, the perfect crystal's highest filled level lies 0.24 eV below the valence-band top, and the hole gains up to 0.13 eV by exchange with itself.", "With so narrow a gap in r²SCAN the bands are far from parabolic, so the band mass is rough, and so is a shallow level's depth. Only the nearest neighbours are listed, so longer bonds may be left out.", "In r²SCAN the crystal's bands meet or nearly do, so its step to the valence-band top is rough.", "Another form of this crystal is 2 meV per atom lower, so this one may be unstable to a distortion that this supercell can't hold."]}, "run_times": {"this_property": ["Our DFT code, r²SCAN single point (6 atoms, 72 k-points): 6 s on 4 vCPUs (AMD EPYC).", "Our DFT code, HSE06 single point with band energies, 2 runs (6 atoms, 135 k-points): 45 s (bands at 2 k-points) and 61 s (bands at 4 k-points) on 16 vCPUs (AMD EPYC).", "Our DFT code, HSE06 single point (6 atoms, 135 k-points): 24 s on 16 vCPUs (AMD EPYC).", "Our DFT code, r²SCAN single point with band energies (6 atoms, 243 k-points, bands at 4 k-points): 8 s on 4 vCPUs (AMD EPYC).", "Our DFT code, r²SCAN DFPT permittivity and Born charges with their ground state, stopped by an error (6 atoms, 72 k-points): 67 s on 16 vCPUs (AMD EPYC).", "Our DFT code, HSE06 DFPT permittivity and Born charges with their ground state (6 atoms, 72 k-points): 11 min on 16 vCPUs (AMD EPYC).", "Our DFT code, r²SCAN DFPT Γ-point phonons with their ground state (6 atoms, 72 k-points): 5.8 min on 4 vCPUs (AMD EPYC).", "pydefect, finite-size charge corrections, 8 runs: 2 s each on 4 vCPUs (AMD EPYC), summing to 16 s.", "Its runs, timed or not, include those on the perfect crystal, and the semilocal search for the defect's structures."]}}